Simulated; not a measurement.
{"fragment": "C2", "formula": "C2", "covered_by": "N*, 6 in the cell, or 5.9 a nm²", "face": "Ru(0001)", "about": "Part of a network of reactions for the thermal atomic layer deposition of Ru on itself. The slab was cut from the crystal at rev-vdW-DF2's lattice (a = 2.711, c = 4.276 Å), and is 6.4 Å thick, with its lowest 50% of atoms held. In rev-vdW-DF2's tests of this slab with Cl, CO and an adatom, a finer k-mesh than the energies' moved an energy of adsorption by up to 0.01 eV (0.5%), a wider cell (where the site was the same) by 0.01 eV (0.6%), and more held layers by 0.07 eV (3.3%), where the percentages are of those energies' mean size.", "method": "Plane-wave PAW DFT in our DFT code. rev-vdW-DF2 made the structures and vibrations, from starts that learned potentials proposed, and r²SCAN+rVV10, optB88-vdW and RPBE are single points on those structures. optB88-vdW is close kin to rev-vdW-DF2, so their agreement shows little. RPBE has no dispersion, so it binds large fragments too weakly, to the slab and to each other. A star marks what is adsorbed. Energies are electronic, with no zero-point energy unless they say so. PET-MAD ran with D3 dispersion. The slab is Ru64, with its lowest 32 atoms held, in a cell of 1.02 nm² by 20 Å, with a dipole correction. Its k-mesh is 2×2 shifted for structures and 3×3 shifted for energies, which are extrapolated from a Gaussian smearing of 0.2 eV. Each energy had a search for lower electronic states. rev-vdW-DF2's also tested for a magnet, and the other methods have spin only where it found one. In a bond or a structure the slab's atoms are marked (s) and the layer's (l), and z is from the slab's highest atom under the layer alone. Atoms count as bonded within 1.22 times the sum of their covalent radii plus 0.1 Å, and hollows of different stacking aren't told apart. Wavenumbers are with the slab held still, so by the reduced mass the stretch of a bond to one of its atoms is too low, by up to about half where that atom is much the lighter. The layer is held still too, so the stretch of a heavy atom's bond to one of its light atoms can be several times too low. The layer's copies are spectators, and whatever the equation names is added to them. Every structure has that same count, which stay whole on the slab but are arranged anew, and its energy is taken against the layer alone, as its own search arranged it, which needn't be the lowest way. What is added can squeeze the spectators into the rest of a small cell, which can cost more than on a wide face at this coverage. Only a metal atom that is added, bare or in a complex, may bond to spectators, and not if one of its ligands is their like. Any other bond to one counts as another species, and so as another step. Whether such a layer would form, or last at a process's temperature, isn't tested here.", "the_layer_alone_in_rev-vdW-DF2": {"copies_by_their_bonds": {"N to 3 Ru": 6}}, "known_errors": ["Against 9 binding energies of H, O and small molecules on Ru, Rh and Ir, derived from measurements, the mean absolute error was 0.33 eV (29% of the mean size) in rev-vdW-DF2, 0.49 (43%) in r²SCAN+rVV10, 0.33 (29%) in optB88-vdW and 0.29 (25%) in RPBE. In rev-vdW-DF2, all of them were too strong. RPBE's error is mostly that of NH₃ and two alkanes, which it binds too weakly or not at all. In rev-vdW-DF2, 7 differences between them of over 0.2 eV (0.61 on average) were 25% off, and 100% had the right sign. So rev-vdW-DF2 missed our pass mark (0.2 eV and 25%, with differences under 50% off and 85% right in sign). Trends between faces are barely tested. No measured case had a halogen, a precursor or a large ligand, or was on Mo or a compound.", "No measured case had B, Si, P, a bare cluster or a C–C scission, and the error in an energy of formation grows with each atom.", "That check is of clean faces. Among spectators only two values were checked, water's binding among O on Ru and CO's barrier to burning among O on Rh (with 0.44 of a layer, against the measured 0.5), and the mean absolute error was 0.18 eV (20% of the mean size) in rev-vdW-DF2, 0.33 (37%) in r²SCAN+rVV10, 0.18 (21%) in optB88-vdW and 0.27 (30%) in RPBE. These are too few for a pass.", "A lower arrangement may exist. A fragment that is no step's reactant has seldom had such a start.", "Of 161 random states and tops on covered faces, a search twice as long from another seed found one lower by over 0.1 eV for 29 (18%), by 1.12 eV at most, and only a higher one for 25. It found one for 1 of the 2 that had none.", "In 14 random cases with no spin in the narrower cells, VASP's r²SCAN+rVV10 gave the saddles' heights over their two ends within 0.008 eV of this program's on average (1.0% of their mean size), and 0.04 eV at worst."], "search": "The learned potential PET-MAD relaxed 56 starts, and then 32 changes to the lowest. Some were set aside, as it bonded to a spectator (3 starts). Another learned potential relaxed the lowest again. DFT relaxed 3 of the proposed structures.", "reaction": "2 CH4(g) → C2* + 4 H2(g)", "its_energy_eV": {"covered": {"rev-vdW-DF2": 3.81, "r²SCAN+rVV10": 4.11, "optB88-vdW": 3.89, "RPBE": 4.44, "range": "0.63 eV, 16% of their mean size (0.30 eV without RPBE)", "signs": "agree"}, "clean": {"rev-vdW-DF2": 2.94, "r²SCAN+rVV10": 3.14, "optB88-vdW": 3.04, "RPBE": 3.6}}, "rise_from_the_clean_face_eV": {"rev-vdW-DF2": 0.87, "r²SCAN+rVV10": 0.97, "optB88-vdW": 0.85, "RPBE": 0.85, "range": "0.12 eV, 14% of their mean size (0.12 eV without RPBE)", "signs": "agree"}, "in_rev-vdW-DF2": {"bonded": "C to 3 Ru (×2)", "bonded_on_the_clean_face": "C to 3 Ru (×2)", "bonds_to_the_slab_Å": {"C1–Ru(s)": [2.02, 2.2, 2.2], "C2–Ru(s)": [2.07, 2.14, 2.14]}, "own_bonds_Å": {"C1–C2": 1.34}, "bader_charge_e": -0.79, "bader_charges_e": {"C1": -0.38, "C2": -0.41}, "work_function_eV": {"the_layer_alone": 5.84, "with_it": 5.95}, "wavenumbers_cm-1": "309 374 382 449 477 1422", "to_the_nearest_spectators_Å": ["C2–N(l) 3.06", "C2–N(l) 3.06", "C1–N(l) 3.27"], "structure_Å": "C1 0.00 0.00 1.40; C2 0.01 1.34 1.37; Ru(s) 0.00 -1.53 0.08; Ru(s) -1.33 0.73 -0.19; Ru(s) 1.34 0.72 -0.18; Ru(s) 0.00 3.02 0.17; N(l) 1.54 3.97 1.06; N(l) -1.52 3.97 1.07; N(l) 0.01 -3.25 1.01"}, "run_times": ["a search for a fragment's layers with the learned potential PET-MAD (84 atoms): 798 s on 16 vCPUs (AMD EPYC).", "anneals by molecular dynamics, and relaxations with a learned potential, and not DFT (70 atoms): 89 s on one shared H100.", "relaxations with a learned potential, and not DFT, 2 runs (70 to 72 atoms): 1 s each on one shared H100.", "rev-vdW-DF2 relaxation of a slab in our DFT code, 8 runs (70 to 72 atoms): 25 to 127 s each on 16 vCPUs (AMD EPYC, Intel Xeon).", "rev-vdW-DF2 single point on a slab in our DFT code, with a search for lower electronic states, 4 runs (70 to 72 atoms): 21 to 316 s each on 16 vCPUs (AMD EPYC, Intel Xeon).", "a search for a fragment's poses with the learned potential PET-MAD (66 atoms): 89 s on 16 vCPUs (AMD EPYC).", "a search for a fragment's poses among spectators with the learned potential PET-MAD (72 atoms): 93 s on 16 vCPUs (AMD EPYC).", "r²SCAN+rVV10 single point on a slab in our DFT code, with a search for lower electronic states, 2 runs (70 to 72 atoms): 108 to 227 s each on 16 vCPUs (AMD EPYC, Intel Xeon).", "optB88-vdW single point on a slab in our DFT code, with a search for lower electronic states, 2 runs (70 to 72 atoms): 54 to 85 s each on 16 vCPUs (AMD EPYC, Intel Xeon).", "RPBE single point on a slab in our DFT code, with a search for lower electronic states, 2 runs (70 to 72 atoms): 77 to 106 s each on 16 vCPUs (Intel Xeon).", "rev-vdW-DF2 force constants of an adsorbate by finite differences in our DFT code (72 atoms): 157 s on 16 vCPUs (AMD EPYC)."]}